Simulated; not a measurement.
{"formula": "C16H8Cl2N2O2S2", "space_group": "P-1", "property": "relaxed structure and formation energy", "method": {"name": "r²SCAN+rVV10", "program": "dft", "known_error": "On molecular and organic crystals with hydrogen in our tests, none with a Hubbard U, it put 14 formation energies 0.1 eV per atom below their measured enthalpies, and made volumes 5% too small, on average. Its competing phases and elements may have used any of our builds. Put on one zero, their energies agreed within 0.13 meV per atom in nine of ten, but about one magnetic run in fifty ended in another state."}, "notes": ["The hull is built from a list of measured and predicted phases of these elements, in the same method. Most of those were relaxed by a learned potential and then loosely by DFT, which in a few left the potential's cell as it was.", "The formation energy leaves out zero-point energy, which matters with so much hydrogen, and in our tests those of compounds rich in N–H bonds lay 0.06 to 0.19 eV per atom below their measured enthalpies.", "The cohesive energy is relative to free atoms, and not to free molecules.", "An organic compound can lie far above the hull and still keep, since its bonds change only over high barriers.", "The groups are judged by their atoms' distances, and leave out bonds to metals.", "A label such as C1 counts that element's sites, in the structure's order.", "The formation energy is relative to graphite, H₂ molecules, O₂ molecules, N₂ molecules, orthorhombic S₈ and Cl₂ molecules.", "Our list of phases has no other structure of this formula, so none was compared."], "caution": "Some of these results are doubtful; see the notes after them.", "values": {"formation_energy_eV_per_atom": -0.116, "energy_above_hull_meV_per_atom": 279, "cohesive_energy_eV_per_atom": 5.31, "band_gap_eV": 1.22, "gap_is_direct": true, "least_direct_gap_eV": 1.22, "density_g_per_cm3": 1.83, "volume_Å3_per_atom": 11.2, "magnetic_order": "none", "covalent_groups_of_non_metals_per_formula_unit": {"C16H8Cl2N2O2S2": 1}, "dimensions_of_bonding": 0, "is_polar": false, "nearest_neighbours_Å": {"H–N": 1.03, "C–H": 1.08, "C–O": 1.25, "C–N": 1.35, "C–C": 1.38, "C–Cl": 1.74, "C–S": 1.75}, "neighbours": {"C1, C2 and C5": "1 H at 1.08 Å and 2 C at 1.38 to 1.40 Å (C–C–C 119 to 120°)", "C3 and C7": "2 C at 1.39 to 1.47 Å (118 to 119° apart) and 1 S at 1.75 to 1.77 Å", "C4": "1 N at 1.38 Å and 2 C at 1.39 and 1.40 Å", "C6": "2 C at 1.38 and 1.39 Å (122° apart) and 1 Cl at 1.74 Å", "C8": "1 O at 1.25 Å, 1 N at 1.35 Å and 1 C at 1.47 Å", "H1, H2 and H3": "1 C at 1.08 Å", "H4": "1 N at 1.03 Å, facing 1 O at 1.78 Å (N–H···O 173°)", "O": "1 C at 1.25 Å", "N": "1 H at 1.03 Å and 2 C at 1.35 and 1.38 Å (C–N–C 129°)", "S": "2 C at 1.75 and 1.77 Å (103° apart)", "Cl": "1 C at 1.74 Å"}, "lowest_mixture_of_other_formulas": [{"formula": "C", "share_of_atoms": 0.469}, {"formula": "NH4Cl", "space_group": "P-43m", "share_of_atoms": 0.375, "formation_energy_eV_per_atom": -0.706, "structure_is_from": "the Materials Project"}, {"formula": "CO2", "space_group": "Pa-3", "share_of_atoms": 0.094, "formation_energy_eV_per_atom": -1.384, "structure_is_from": "the Materials Project"}, {"formula": "S", "share_of_atoms": 0.062}], "energy_above_that_mixture_meV_per_atom": 279}, "measured": ["Measured at 93 K: a = 4.593 Å, b = 7.830 Å, c = 10.403 Å, α = 92.04°, β = 99.38° and γ = 94.19° (Senju and Mizuguchi, Zeitschrift für Kristallographie - New Crystal Structures 218, 129, 2003; COD 8100291). The relaxed volume is 2.5% smaller. In the measured cell, the relaxed fractional coordinates put every atom but H within 0.05 Å of its measured place, and every H within 0.18 Å. A measured place of H is often rough, above all where it was found with X-rays, which hardly see H and put it too near the atom that it is bonded to.", "Measured: volume 11.49 Å³/atom (93 K, diffraction)."], "structure": {"cell": {"a": 4.553, "b": 7.791, "c": 10.322, "alpha": 92.57, "beta": 100.22, "gamma": 94.64}, "sites": [["C", "2i", 0.0189, 0.036, 0.2456], ["C", "2i", 0.072, 0.6288, 0.6754], ["C", "2i", 0.0968, 0.3441, 0.2262], ["C", "2i", 0.1409, 0.1761, 0.1869], ["C", "2i", 0.1437, 0.9376, 0.6552], ["C", "2i", 0.1856, 0.7694, 0.6164], ["C", "2i", 0.4289, 0.4461, 0.039], ["C", "2i", 0.4441, 0.2596, 0.0207], ["H", "2i", 0.0564, 0.9063, 0.2137], ["H", "2i", 0.109, 0.4991, 0.6439], ["H", "2i", 0.2368, 0.045, 0.6082], ["H", "2i", 0.3456, 0.0185, 0.0725], ["O", "2i", 0.4122, 0.797, 0.0617], ["N", "2i", 0.3069, 0.1454, 0.09], ["S", "2i", 0.2451, 0.5295, 0.1618], ["Cl", "2i", 0.3776, 0.7338, 0.488]], "relaxed_in": "r²SCAN+rVV10", "before_relaxation": {"source": "a measured one from the Crystallography Open Database", "space_group": "P-1", "cell": {"a": 4.593, "b": 7.83, "c": 10.403, "alpha": 92.04, "beta": 99.38, "gamma": 94.19}, "sites": [["C", "2i", 0.0163, 0.0399, 0.2477], ["C", "2i", 0.0735, 0.6278, 0.676], ["C", "2i", 0.0941, 0.3446, 0.2266], ["C", "2i", 0.1395, 0.1787, 0.1881], ["C", "2i", 0.1465, 0.9333, 0.654], ["C", "2i", 0.1891, 0.7668, 0.6166], ["C", "2i", 0.4296, 0.4466, 0.0382], ["C", "2i", 0.4446, 0.2592, 0.0211], ["H", "2i", 0.0444, 0.9254, 0.2197], ["H", "2i", 0.1094, 0.5129, 0.6501], ["H", "2i", 0.2305, 0.0282, 0.6132], ["H", "2i", 0.3275, 0.0281, 0.0715], ["O", "2i", 0.4135, 0.7971, 0.0604], ["N", "2i", 0.3069, 0.1468, 0.091], ["S", "2i", 0.2434, 0.5299, 0.1609], ["Cl", "2i", 0.3818, 0.7304, 0.4885]]}}, "notes_on_the_results": {"notes": ["DFT reaches this structure both by itself and after a learned potential has taken the relaxation's first steps. No distortion of lower symmetry was looked for, except any that an order of spins or orbitals brings, so the crystal may be unstable against one.", "The strongest bonds, judged by their lengths, form separate C₁₆H₈O₂N₂S₂Cl₂ groups, and the shortest contact between those is H–O at 1.78 Å. Between atoms other than H it is O–N at 2.81 Å.", "No moments survive from a start with parallel spins.", "The band gap is direct, at the zone-boundary point k = (0.5, −0.5, 0). Here k is in the reciprocal axes of the conventional cell.", "In our tests on crystals of molecules, so narrow a gap in r²SCAN+rVV10 was typically 25 to 40% narrower than HSE06's, which may itself be too narrow."]}, "run_times": {"relaxation_and_ground_state": ["The learned potential PET-MAD, first guess at the structure, which DFT may not use (32 atoms): 29 s on 4 vCPUs (AMD EPYC).", "r²SCAN+rVV10 single point, 2 runs (32 atoms, 30 k-points, spin-polarised): 9 to 12 s each on 16 vCPUs (AMD EPYC).", "r²SCAN+rVV10 relaxation, 5 runs (32 atoms): from 10 s (30 k-points, 2 steps) to 16 s (30 k-points, 13 steps) on 16 vCPUs (AMD EPYC), summing to 64 s.", "r²SCAN+rVV10 single point with band energies, 3 runs (32 atoms, 30 k-points): from 8 s (bands at 24 k-points) to 14 s (bands at 131 k-points) on 16 vCPUs (AMD EPYC), summing to 34 s.", "Together these used 34 vCPU-minutes."]}}